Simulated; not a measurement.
{"formula": "ZnAsF5", "space_group": "C2/c", "property": "lattice thermal conductivity", "of": {"temperature_K": 300}, "method": {"name": "the phonons' Boltzmann equation with three-phonon, four-phonon and isotope scattering, and wave-like tunnelling between branches, on forces from r²SCAN", "program": "The DFT code, phono3py 4.13 and FourPhonon 1.3, with our own scripts for the force constants", "known_error": "In our tests near 300 K, some in PBEsol, crystals that were too anharmonic for this method or had imaginary modes came out at 0.3 to 4 times the measured value."}, "notes": ["The crystal is taken as perfectly ordered, and any mixing of its elements on one kind of site, as in a solid solution, would usually lower the conductivity, and greatly if their masses differ widely.", "An element's sites are numbered in the order in which the structure lists them.", "Wavevectors q are in the reciprocal axes of the conventional cell.", "The remaining notes are on the crystal's structure and ground state.", "The gap of a halide in r²SCAN is typically 25 to 35% too narrow, by our tests."], "caution": "Some of these results are doubtful; see the notes after them.", "values": {"conductivity_W_per_m_K": null}, "structure": {"cell": {"a": 7.144, "b": 7.391, "c": 7.218, "beta": 102.6}, "sites": [["Zn", "4a", 0, 0, 0], ["As", "4e", 0, 0.441, 0.25], ["F", "4e", 0, 0.9152, 0.25], ["F", "8f", 0.1027, 0.2704, 0.1307], ["F", "8f", 0.2216, 0.4242, 0.4632]], "relaxed_in": "r²SCAN", "starting_structure": "a calculated one from the Alexandria database"}, "ground_state": {"method": "r²SCAN", "program": "dft", "energy_above_hull_meV_per_atom": 96, "magnetic_order": "none"}, "notes_on_the_results": {"notes": ["The conductivity isn't settled, since at 300 K the calculated widths of its phonons are on average 8.3% of their frequencies, and we trust this perturbation theory only up to 8%. The fitted force constants give no imaginary phonon.", "The solution itself came to 1.65 W/(m K), as a mean over directions. That and the figures below may be far off, and count as no values. In our tests, crystals that were too anharmonic mostly came out at 0.4 to 0.9 times their measured conductivities, but CuI at 4 times. The force constants were fitted to the forces in 100 randomly displaced supercells, with Born charges found by perturbation theory with r²SCAN.", "By direction, the solution came to 2.06 W/(m K) along a, 0.82 along b and 1.75 along c, and its principal values are 0.82, 1.34 and 2.78. The lowest lies along b.", "The heat capacity is 2.67 MJ/(m³ K). In displacements as large as classical thermal motion's, the cubic forces are 20% of the harmonic ones. The strongest bonds set that figure, which says little of a loosely held atom. Over all the modes, most of which carry little heat, the phonons' widths are on average 8.3% of their frequencies. Four-phonon collisions make 19% of the scattering of those that carry the heat.", "Half of the heat is carried by phonons below 44 cm⁻¹, and nine tenths below 274, in a spectrum that reaches 657. Half is carried by free paths of over 4.8 nm, in modes that hold 1.7% of the heat capacity. Half is carried by phonons that are faster than 2.0 km/s, and half by those that live longer than 2.4 ps. These medians follow whichever modes still carry the heat, so more scattering can raise them. Those figures are of the mean over directions. In the worst one, half of the heat is carried by modes that hold 0.53% of the heat capacity, and the carriers' velocities have a median component that way of 1.2 km/s, and their lifetimes a median of 3.0 ps. In the best, those are 0.92%, 2.1 km/s and 2.6 ps.", "By frequency, in steps of 50 cm⁻¹ from zero, the shares of the heat are 56, 21, 5, 4, 3, 2, 2, 2 and 1%, with 4% above 450. By branch, counted from the lowest at each wavevector, the first 6 carry 26, 20, 20, 3, 3 and 1%, and the other 36 together 25%.", "These are the 8 modes with the largest shares of the heat on this mesh of 490 wavevectors, each with its number of equivalent wavevectors, its frequency, speed and lifetime, and their joint share: branch 1 at q = (0, 1/5, 1/7), ×4, 20 cm⁻¹, 3.3 km/s, 12 ps, 3.8%; branch 3 at q = (1/7, 0, 0), ×2, 32 cm⁻¹, 4.8 km/s, 9.7 ps, 2.9%; branch 2 at q = (0, 0, 1/7), ×2, 19 cm⁻¹, 3.1 km/s, 20 ps, 2.5%; branch 3 at q = (0, 0, 1/7), ×2, 28 cm⁻¹, 4.0 km/s, 11 ps, 2.3%; branch 3 at q = (1/7, 1/5, 0), ×4, 37 cm⁻¹, 3.7 km/s, 4.6 ps, 1.8%; branch 2 at q = (1/7, 0, −1/7), ×2, 17 cm⁻¹, 3.2 km/s, 13 ps, 1.7%; branch 3 at q = (0, 1/5, 0), ×2, 29 cm⁻¹, 3.1 km/s, 6.2 ps, 1.2%; branch 3 at q = (1/7, 0, −1/7), ×2, 28 cm⁻¹, 3.4 km/s, 7.3 ps, 1.1%. The modes nearest Γ also stand for the longer waves that the mesh misses, so their shares, and those of the lowest frequencies, depend on the mesh. The four-phonon rates are sampled at random, so the lifetime and share of a mode that is scattered mostly that way can be far off.", "It would be 17% higher without four-phonon scattering, the same with one isotope of each element, and the same by relaxation times, which treat every collision as resisting the flow. Tunnelling between modes gives 34% of it, or 0.55 W/(m K), which is left out of the shares of the heat above. Our own correction for the longest sound waves, which phono3py's mesh samples poorly, gives 7% of the conductivity. In grains of 100 nm, whose walls scatter every phonon, it is 1.52 W/(m K), or 92% as much. That includes 0.55 W/(m K) of tunnelling, which was calculated again with the walls' scattering added to the modes' widths. Of the heat in those grains, tunnelling aside, half is carried below 48 cm⁻¹ and nine tenths below 301, and the lowest three branches carry 63%. With tunnelling, the conductivity within such a grain is 1.92 W/(m K) along a, 0.78 along b and 1.61 along c. Tunnelling isn't calculated again for the mean values without four-phonon scattering and with one isotope of each element, but is held at 0.55 W/(m K).", "By the fitted force constants, the lowest optical mode at Γ is 47 cm⁻¹, with 55% of its kinetic energy on F (34% on F3 and 18% on F2), 32% on Zn and 13% on As; and the lowest mode of the waves that double the cell, at q = (1/2, 1/2, 0), is 36 cm⁻¹, with 43% of its kinetic energy on As, 31% on F (14% on F2 and 12% on F3) and 26% on Zn. Under 40 cm⁻¹ the fit can be off by tens of cm⁻¹, and can hide a weak instability. A mode can be low because its atoms are heavy, so these shares needn't show which atom is held most loosely.", "At 300 K its phonons are strongly damped. Heat then also shifts their frequencies, which is left out, and can change the value by a third or more.", "A separate calculation of its harmonic spectrum, by frozen waves, found no imaginary mode at its own wavevectors.", "The remaining notes are on the crystal's structure and ground state.", "The crystal's relaxation moved far from the starting structure."]}, "run_times": {"this_property": ["Drawing of randomly displaced supercells: 1 s on 4 vCPUs (AMD EPYC).", "r²SCAN single point, 26 runs: from 12 s (42 atoms, 2×2×2 k-mesh) to 29 s (56 atoms, 6 k-points) on 4 vCPUs, summing to 9.8 min.", "r²SCAN single point, 78 runs: from 4 s (56 atoms, 2×2×2 k-mesh) to 25 s (70 atoms, 12 k-points) on 16 vCPUs, summing to 13 min.", "r²SCAN DFPT permittivity and Born charges with their ground state (14 atoms, 50 k-points, further k-points of its own for the field's response): 5 s on 16 vCPUs (AMD EPYC).", "phono3py and FourPhonon, phonon Boltzmann transport with three-phonon scattering and randomly sampled four-phonon processes, after a fit of force constants to given forces (14 atoms, 490 three-phonon q-points): 5.2 min on 16 vCPUs (Intel Xeon).", "Together these used 5.7 vCPU-hours."]}}